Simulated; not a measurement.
{"material": "amorphous Ba₃₇Hf₃₄Ta₂₉ oxide", "family": "optical oxide films and glasses", "design": {"base": "Hf", "second": "Ba", "second_percent": 37, "third": "Ta", "third_percent": 29, "fourth": null, "fourth_percent": 0}, "nominal_atomic_percent": {"Ba": 13.33, "Hf": 12.25, "O": 63.96, "Ta": 10.45}, "method": "One cell of this glass, which learned potentials quenched from the melt and DFT then relaxed. One cell's values scatter about the glass's. Springs kept the hot anions from pairing. So fast a quench leaves more disorder than a real glass has, and the composition may really crystallise or unmix. VASP then calculated the cells in r²SCAN+rVV10 at one k-point, without spin. A cell counts as relaxed if no force is over 0.15 eV/Å. A learned potential proposes how the ions follow a strain or a field, and directions in which it slides are pinned. That can leave one cell's modulus a fifth too high. The moduli are Voigt's averages, an upper bound. Neighbours are counted within 1.32 times the cation's usual distance to its three nearest anions, and their means are over the cations. The mean bond length averages each kind of bond's median. The formation energy is from the elements' crystals and molecules, whose runs had their own cutoff and k-meshes, with no correction. The electrons' responses are plain r²SCAN's. The spectrum is of independent electrons on a finer mesh, with the empty bands raised by HSE06's shift. Tauc's line is fitted where α is 30,000 to 200,000 per cm, and no gap is given where it ends well below the cells' lowest transitions. The index is at 633 nm, from ε∞ in a finite field, with that spectrum's dispersion.", "check_against_measurements": {"summary": "Against measurements on dense films and bulk glasses of oxides and oxynitrides, this method's mean error, and its root-mean-square error in a change, were: density 1% low and 5% (45 cases); Young's modulus 18% low and 21% (29 cases); index 1% high and 3% (34 cases); dielectric constant κ 3% low and 37% (76 cases); Tauc gap 13% low and 23% (31 cases, and 1 with no value). Over amorphous materials of all sorts, they were 1% high and 2% for 50 bond lengths, and 1% high and 13% for 53 coordination numbers. No formation energy or thermal conductivity was compared.", "properties": {"density": {"bar": "met", "least_change_taken_as_resolved": "12%"}, "Young's modulus": {"bar": "missed, with an error in a change of 21% (23% among films), against a bar of 11% and 64% for predicting no change", "least_change_taken_as_resolved": "26%"}, "refractive index": {"bar": "missed, with an error in a change of 4.1% among films, against a bar of 3.5% and 19% for predicting no change", "least_change_taken_as_resolved": "7%"}, "dielectric constant κ": {"bar": "missed, with an error in a change of 37% (45% among films), against a bar of 15% and 90% for predicting no change", "least_change_taken_as_resolved": "57%"}, "Tauc gap": {"bar": "missed, with an error in a change of 23%, against a bar of 9% and 39% for predicting no change", "least_change_taken_as_resolved": "26%"}, "mean bond length": {"bar": "missed, with an error in a change of 2.7% among films, against a bar of 2% and 22% for predicting no change", "least_change_taken_as_resolved": "4%"}, "mean coordination number": {"bar": "missed, with an error in a change of 13% (15% among films), against a bar of 10% and 69% for predicting no change", "least_change_taken_as_resolved": "17%"}}}, "atoms_in_the_cell": {"Ba": 13, "Hf": 12, "O": 62, "Ta": 10}, "density_g_per_cm3": 7.326, "youngs_modulus_gpa": 79.173, "mean_coordination": 6.457, "mean_bond_length_angstrom": 2.354, "formation_energy_ev_per_atom": -3.428, "bulk_modulus_gpa": 69.094, "shear_modulus_gpa": 30.242, "failures": [], "structure_from_the_learned_potential": {"cubic_cell_side_angstrom": 11.546, "positions_angstrom": {"Ba": [[0.418, 6.569, 7.123], [7.983, 6.069, 6.755], [6.391, 3.527, 3.108], [11.039, 2.986, 10.782], [4.234, 0.644, 9.088], [10.285, 5.596, 3.109], [9.431, 9.524, 1.055], [11.409, 0.914, 3.086], [3.691, 11.482, 4.434], [2.369, 3.867, 3.923], [8.801, 0.606, 9.793], [6.439, 8.745, 9.98], [6.26, 3.664, 10.17]], "Hf": [[3.393, 9.019, 7.403], [9.065, 9.691, 7.516], [2.602, 4.843, 11.081], [10.244, 9.054, 4.736], [1.794, 3.193, 8.168], [4.854, 9.099, 1.939], [7.561, 1.482, 6.255], [3.946, 5.747, 8.354], [4.272, 6.929, 4.806], [7.132, 7.453, 3.117], [0.306, 7.03, 11.191], [0.698, 10.961, 10.517]], "O": [[6.274, 11.344, 5.442], [9.824, 8.051, 6.546], [6.978, 2.197, 0.867], [2.021, 10.226, 6.478], [11.234, 3.311, 4.161], [0.479, 1.253, 5.686], [3.971, 7.787, 9.096], [10.523, 6.03, 9.452], [9.063, 8.034, 3.378], [9.038, 9.623, 9.487], [7.707, 5.603, 2.941], [4.412, 5.285, 10.258], [0.413, 9.781, 3.636], [1.325, 3.963, 6.326], [3.275, 7.022, 6.783], [8.194, 11.537, 7.492], [2.458, 6.707, 3.973], [10.197, 4.942, 6.07], [0.038, 7.48, 4.543], [6.988, 3.501, 5.649], [0.595, 5.132, 0.019], [2.573, 10.013, 9.186], [9.789, 7.062, 0.285], [11.388, 11.416, 8.734], [4.92, 11.14, 1.959], [11.343, 2.988, 8.14], [4.337, 8.958, 5.482], [6.467, 11.384, 10.651], [9.387, 2.203, 6.366], [7.769, 1.336, 4.144], [10.734, 10.436, 6.343], [2.781, 1.432, 2.606], [4.626, 4.992, 5.091], [7.235, 8.694, 7.434], [2.137, 0.462, 11.249], [5.071, 10.025, 7.57], [8.196, 9.784, 5.345], [1.154, 7.706, 9.463], [7.525, 11.248, 1.836], [2.076, 5.162, 8.919], [5.703, 5.188, 7.591], [2.17, 2.976, 10.314], [2.981, 9.121, 2.779], [3.817, 3.586, 7.818], [0.453, 7.432, 1.766], [4.19, 9.123, 0.012], [0.824, 2.454, 1.225], [5.01, 7.25, 2.943], [1.044, 9.212, 11.429], [2.062, 1.175, 7.843], [4.375, 2.386, 5.202], [10.728, 0.072, 11.522], [4.514, 1.61, 0.032], [3.262, 3.845, 1.142], [6.154, 2.152, 7.637], [6.282, 9.568, 3.656], [7.515, 6.385, 9.588], [6.419, 7.482, 5.172], [8.74, 4.192, 10.99], [6.753, 8.365, 1.306], [2.468, 6.901, 11.517], [9.519, 10.719, 3.478]], "Ta": [[1.353, 8.159, 3.21], [5.226, 3.531, 6.411], [9.035, 5.942, 10.5], [7.672, 11.051, 3.727], [6.021, 0.614, 0.731], [2.592, 1.989, 0.849], [6.265, 9.406, 5.936], [0.714, 11.522, 7.004], [2.732, 8.515, 10.464], [10.96, 3.258, 6.057]]}}, "structure_relaxed_by_dft": {"cubic_cell_side_angstrom": 11.511, "positions_angstrom": {"Ba": [[0.42, 6.547, 7.112], [7.97, 6.067, 6.747], [6.321, 3.515, 3.081], [11.009, 2.963, 10.737], [4.229, 0.634, 9.074], [10.251, 5.574, 3.108], [9.406, 9.499, 1.035], [11.376, 0.902, 3.041], [3.633, 11.439, 4.446], [2.367, 3.84, 3.91], [8.77, 0.645, 9.777], [6.421, 8.706, 9.966], [6.236, 3.658, 10.112]], "Hf": [[3.372, 8.993, 7.383], [9.054, 9.675, 7.519], [2.6, 4.834, 11.054], [10.215, 9.033, 4.724], [1.793, 3.18, 8.156], [4.851, 9.089, 1.944], [7.534, 1.48, 6.233], [3.919, 5.741, 8.333], [4.253, 6.916, 4.79], [7.109, 7.421, 3.096], [0.292, 7.007, 11.141], [0.69, 10.918, 10.468]], "O": [[6.259, 11.315, 5.425], [9.807, 8.038, 6.536], [6.972, 2.199, 0.865], [1.998, 10.181, 6.453], [11.193, 3.292, 4.126], [0.512, 1.255, 5.64], [3.961, 7.775, 9.074], [10.487, 6.007, 9.411], [9.035, 8.003, 3.376], [9.028, 9.588, 9.497], [7.671, 5.569, 2.92], [4.405, 5.288, 10.231], [0.413, 9.755, 3.619], [1.328, 3.949, 6.306], [3.246, 7.001, 6.759], [8.155, 11.503, 7.488], [2.449, 6.663, 3.952], [10.162, 4.925, 6.025], [0.05, 7.458, 4.537], [6.978, 3.491, 5.631], [0.595, 5.105, 0.008], [2.541, 9.993, 9.155], [9.748, 7.018, 0.3], [11.324, 11.395, 8.701], [4.911, 11.138, 1.986], [11.309, 2.964, 8.107], [4.317, 8.929, 5.472], [6.452, 11.339, 10.612], [9.374, 2.176, 6.353], [7.742, 1.344, 4.123], [10.689, 10.432, 6.314], [2.762, 1.409, 2.602], [4.624, 4.98, 5.06], [7.228, 8.667, 7.426], [2.13, 0.448, 11.211], [5.054, 10.008, 7.546], [8.176, 9.759, 5.336], [1.147, 7.688, 9.423], [7.508, 11.201, 1.82], [2.06, 5.147, 8.909], [5.676, 5.198, 7.554], [2.184, 2.956, 10.287], [2.987, 9.094, 2.793], [3.811, 3.577, 7.808], [0.448, 7.393, 1.752], [4.179, 9.128, 0.018], [0.821, 2.456, 1.213], [4.993, 7.232, 2.927], [1.023, 9.179, 11.402], [2.064, 1.167, 7.828], [4.363, 2.372, 5.192], [10.701, 0.094, 11.494], [4.506, 1.606, 0.032], [3.272, 3.833, 1.153], [6.158, 2.168, 7.64], [6.262, 9.536, 3.649], [7.474, 6.344, 9.551], [6.401, 7.462, 5.157], [8.713, 4.138, 10.92], [6.737, 8.339, 1.29], [2.457, 6.883, 11.479], [9.495, 10.678, 3.466]], "Ta": [[1.349, 8.125, 3.194], [5.216, 3.54, 6.392], [8.999, 5.907, 10.466], [7.649, 11.015, 3.724], [6.022, 0.61, 0.735], [2.594, 1.979, 0.841], [6.248, 9.376, 5.933], [0.707, 11.495, 6.976], [2.726, 8.499, 10.444], [10.938, 3.243, 6.025]]}}, "run_times": ["melt and quench on the learned potential PET-MAD-S 1.6 (with VASP's single points, to correct its pressure), 6 runs (97 atoms): 7,384 to 16,436 s each on 4 vCPUs (AMD EPYC).", "r²SCAN+rVV10 relaxation in VASP, 6 runs (97 atoms): 435 to 2,856 s each on 16 vCPUs (AMD EPYC, Intel Xeon).", "r²SCAN response to a field in VASP, 4 runs (97 atoms): 1,178 to 4,801 s each on 16 vCPUs (AMD EPYC, Intel Xeon).", "r²SCAN+rVV10 force constants in VASP, 4 runs (97 atoms): 535 to 1,069 s each on 16 vCPUs (AMD EPYC, Intel Xeon).", "r²SCAN+rVV10 elastic constants in VASP, 4 runs (97 atoms): 1,500 to 1,986 s each on 16 vCPUs (AMD EPYC).", "HSE06 levels in VASP, 4 runs (97 atoms): 283 to 485 s each on 16 vCPUs (AMD EPYC, Intel Xeon).", "r²SCAN optical spectrum in VASP, 4 runs (97 atoms): 636 to 1,578 s each on 16 vCPUs (AMD EPYC, Intel Xeon).", "r²SCAN+rVV10 elastic constants in VASP, with no result, 2 runs: 1,707 to 1,745 s each on 16 vCPUs (AMD EPYC)."]}